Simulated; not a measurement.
{"formula": "Sc6TeSe3", "space_group": "P2_1/m", "property": "magnetic ground state among collinear orders", "method": {"name": "r²SCAN", "program": "dft", "known_error": "On metals with no moment on V to Ni or in an f shell in our tests, it told rightly whether a magnet has a net moment or is an antiferromagnet in 4 of 7, gave moments to 7 of 18 that have no magnetic order, and made weak magnets' moments several times too large. Its competing phases and elements may have used any of our builds. Put on one zero, their energies agreed within 0.13 meV per atom in nine of ten, but about one magnetic run in fifty ended in another state."}, "notes": ["The moments are spins alone, and a site's is that within a sphere whose radius is about 0.4 of its atom's shortest bond.", "A label such as Sc1 counts that element's sites, in the structure's order.", "The values with spin–orbit coupling rest on a further run, with no atom moved and the spins started along c. All the others leave it out.", "The polarisation is averaged over about 0.1 eV.", "r²SCAN can give a metal moments that are too large, or that the real one lacks, and can choose the wrong order."], "caution": "Some of these results are doubtful; see the notes after them.", "structure": {"cell": {"a": 11.432, "b": 3.799, "c": 11.263, "beta": 113.84}, "sites": [["Sc", "2e", 0.0361, 0.25, 0.3901], ["Sc", "2e", 0.1268, 0.25, 0.9498], ["Sc", "2e", 0.3919, 0.25, 0.5234], ["Sc", "2e", 0.5713, 0.25, 0.9125], ["Sc", "2e", 0.7197, 0.25, 0.2734], ["Sc", "2e", 0.7666, 0.25, 0.7533], ["Te", "2e", 0.4415, 0.25, 0.2873], ["Se", "2e", 0.0526, 0.25, 0.1541], ["Se", "2e", 0.3368, 0.25, 0.9076], ["Se", "2e", 0.7864, 0.25, 0.5279]], "relaxed_in": "r²SCAN", "starting_structure": "a calculated one from the Alexandria database"}, "values": {"magnetic_order": "ferromagnetic", "kind_of_order_is_decided_in_this_method": false, "net_moment_μB_per_formula_unit": 0.78, "magnetisation_T": 0.041, "site_moments_μB": {"Sc1": 0.23, "Sc5": 0.15}, "spin_polarisation_at_fermi_level_percent": 17, "with_spin_orbit": {"sizes_of_spin_moments_μB": {"Sc": {"from": 0.0, "to": 0.23}}, "net_spin_moment_μB_per_formula_unit": 0.85}, "without_it_on_the_same_k_points": {"sizes_of_spin_moments_μB": {"Sc": {"from": 0.0, "to": 0.23}}, "net_spin_moment_μB_per_formula_unit": 0.85}, "list_of_orders": [{"order": "spins opposed in none of the Sc1–Sc1 pairs at 3.48 Å, all of the Sc5–Sc5 pairs at 6.46 Å and all of the Sc1–Sc5 pairs at 8.43 Å", "energy_meV_per_magnetic_atom": -2.0}, {"order": "parallel spins", "energy_meV_per_magnetic_atom": 0}, {"order": "spins opposed in none of the Sc1–Sc1 pairs at 3.48 Å, all of the Sc5–Sc5 pairs at 6.46 Å and none of the Sc1–Sc5 pairs at 8.43 Å", "energy_meV_per_magnetic_atom": 0.2}]}, "ground_state": {"method": "r²SCAN", "program": "dft", "energy_above_hull_meV_per_atom": 89}, "notes_on_the_results": {"notes": ["By their coarse meshes of k-points, the list's energies can be several meV off.", "The magnetic order is undecided, since the lowest states are too close to rank with confidence. One of them has opposed spins and no net moment, and the values are for another.", "This is the lowest state found from ten collinear starts. The list's distances and energies, per magnetic atom, are from rougher runs with fewer k-points, on the structure relaxed from parallel spins. With the full k-points, and relaxed only where that promised a gain, the best other state lies within 0.1 meV per magnetic atom of it. The list leaves out further states, from +0.2 up. The atoms that count as magnetic here are 1/3 of the Sc."]}}